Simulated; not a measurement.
{"formula": "Co3VSe2S2", "space_group": "Cmm2", "property": "band gap and magnetic moments under pressure", "method": {"name": "r²SCAN, from cells of slightly less and more volume with the shape and atoms relaxed, at 0 K", "program": "dft", "known_error": "In our tests of r²SCAN on nine mostly stiff crystals without moments, the gap's dE/d ln V was on average 1.0 eV from the measured one and its dE/dP 7 meV per GPa, though a soft crystal's error per GPa can be many times that, and those tests say nothing of a magnet's slopes."}, "notes": ["The remaining notes are on the crystal's structure and ground state.", "r²SCAN's large moments can open a gap in a chalcogenide or pnictide of Fe, Co or Ni that is really a metal, as FeSe is, though a real gap may also be over twice as wide.", "r²SCAN can choose the wrong magnetic order, or give one to a crystal that really has none.", "r²SCAN puts the magnetic metals Cr, Fe and Co too low in energy beside many of their compounds, so this crystal's energy above the hull may be too high."], "caution": "The crystal's structure or ground state is in some doubt; see the notes after the results.", "structure": {"cell": {"a": 7.486, "b": 7.789, "c": 5.37}, "sites": [["Co", "2a", 0, 0, 0], ["Co", "4c", 0.25, 0.25, 0.4548], ["V", "2a", 0, 0, 0.5015], ["Se", "4e", 0, 0.253, 0.7416], ["S", "4d", 0.24, 0, 0.2521]], "relaxed_in": "r²SCAN", "starting_structure": "a calculated one from the Open Quantum Materials Database"}, "values": {"gap_slope_with_pressure_meV_per_GPa": -33.6, "gap_slope_with_log_volume_eV": 1.36, "least_direct_gap_slope_with_log_volume_eV": 1.35, "log_moment_slope_with_log_volume": 0.48, "hydrostatic_bulk_modulus_GPa": 40.3}, "ground_state": {"method": "r²SCAN", "program": "dft", "energy_above_hull_meV_per_atom": 33, "band_gap_eV": 0.75, "magnetic_order": "antiferromagnetic"}, "notes_on_the_results": {"notes": ["With 2% less and more volume (steps of 0.02 in ln V), and the shape and atoms relaxed, in the same magnetic order, the pressure changes by +0.84 and −0.78 GPa, which is a bulk modulus of 40.3 GPa. Each 1% of volume changes a by 0.46%, b by 0.20% and c by 0.34%.", "The r²SCAN gap changes by −27 meV when squeezed and by +27 meV when stretched, so dE/d ln V is 1.36 eV and dE/dP is −33.6 meV per GPa.", "The least direct gap changes by −27 meV when squeezed and by +27 meV when stretched, so its dE/d ln V is 1.35 eV and its dE/dP is −33.6 meV per GPa.", "The integral of the spin density's size, which is 0.80 μB per atom, changes by −0.96% when squeezed and by +0.95% when stretched, so d ln m/d ln V is 0.48.", "The remaining notes are on the crystal's structure and ground state.", "In its magnetic order, a distortion strains the crystal by up to 0.9% and shifts atoms by up to 0.07 Å, which is averaged out in the structure that is given."]}, "run_times": {"this_property": ["r²SCAN relaxation in a fixed cell, 7 runs (16 atoms, 126 k-points, spin-polarised): from 41 s (2 steps) to 81 s (6 steps) on 16 vCPUs (AMD EPYC), summing to 7.0 min.", "r²SCAN single point with band energies, 3 runs (16 atoms, 126 k-points, bands at 58 k-points, spin-polarised): 36 to 38 s each on 16 vCPUs (AMD EPYC), summing to 1.9 min.", "Together these used 2.4 vCPU-hours."]}}